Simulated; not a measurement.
{"formula": "Y2SiO5", "space_group": "C2/c", "property": "thermal expansion", "method": {"name": "the quasi-harmonic approximation to first order (Grüneisen's relation), by finite displacements in r²SCAN", "program": "The DFT code for the forces and stresses, with our own scripts for the phonons and their sums", "known_error": "In our test of r²SCAN on 31 insulators without moments, mostly simple and all bonded in three dimensions, the mean coefficient near 300 K was typically 9% from the measured one, and nine in ten were within 20%, while the seven whose axes were compared, all uniaxial, were typically 1 × 10⁻⁶/K off along an axis and 4 at worst, which a crystal that expands more may exceed."}, "notes": ["The phonons are frozen waves at 2 special wavevectors, in supercells of up to 64 atoms, with the crystal pulled and pushed by up to 0.8%.", "The modes and the stiffness are kept as at 0 K, so above 300 K a real crystal's coefficient usually rises further than these do.", "The full quasi-harmonic approximation, which lets the crystal soften as it swells and here, as a simplification, takes each frequency as a straight line in the strain, tends to overshoot in insulators.", "The listed modes are at the volume of 0 K, and their Grüneisen parameters are for pressure from all sides. A single mode's is less sure than a group's, above all at a low frequency.", "Left out are defects, melting and other changes of phase, and any anharmonicity beyond the modes' shift with strain.", "A mean coefficient is over the directions, and at one temperature unless a range is named. The bulk moduli are Reuss's bound. Those at 0 and 300 K are the static lattice's at those temperatures' volumes, so they have only the softening that comes from swelling. The modes are grouped by frequency, and their Grüneisen parameters are weighted by heat capacity. Those, the thermal pressures and any compliances are at the volume of 0 K with zero-point motion, and the mean coefficient is the thermal pressure over three times the modulus there.", "Wavevectors q are in the reciprocal axes of the conventional cell.", "The remaining notes are on the crystal's structure and ground state.", "The gap in r²SCAN is typically 20 to 30% too narrow, by our tests."], "caution": "Some of these results are doubtful; see the notes after them.", "values": {"mean_linear_expansion_at_300_K_1e-6_per_K": 5.5, "expansion_by_axis_at_300_K_1e-6_per_K": {"a": 0.5, "b": 5.5, "c": 8.5}, "principal_expansions_at_300_K_1e-6_per_K": [0.4, 5.5, 10.5], "mean_linear_expansion_by_temperature_1e-6_per_K": {"100 K": null, "200 K": 4.3, "300 K": 5.5, "400 K": 6.1, "500 K": 6.5, "700 K": 6.9, "1000 K": 7.2, "1300 K": 7.3}, "mean_linear_expansion_from_300_to_1000_K_1e-6_per_K": 6.7, "fully_quasi_harmonic_expansion_at_300_K_1e-6_per_K": 5.5, "mean_gruneisen_parameter_at_300_K": 0.73, "mean_frequency_by_third_of_the_modes_cm-1": {"lowest": 156, "middle": 339, "highest": 731}, "gruneisen_parameter_by_third_of_the_modes": {"lowest": 0.6, "middle": 1.0, "highest": 0.5}, "part_of_mean_expansion_by_third_of_the_modes_1e-6_per_K": {"lowest": 2.0, "middle": 2.7, "highest": 0.7}, "thermal_pressure_at_300_K_MPa_per_K": 1.6, "zero_point_swelling_percent_of_volume": 0.66, "volume_at_300_K_Å3_per_atom": 13.53, "density_at_300_K_g_per_cm3": 4.39, "static_bulk_modulus_GPa": 97, "bulk_modulus_at_0_K_GPa": null, "bulk_modulus_at_300_K_GPa": null, "heat_capacity_at_constant_pressure_at_300_K_J_per_K_mol_atoms": 18.1, "specific_heat_at_300_K_J_per_g_K": 0.506, "calculated_wavevectors": [{"at": "q = (0, 0, 1/2)", "percent_of_zone": 50.0, "modes_as_cm-1_and_gruneisen_parameter": [[63, -2.4], [63, -2.4], [71, 0.9], [71, 0.9], [87, -2.5], [87, -2.5], [107, -3.0], [107, -3.0], [112, 3.6], [112, 3.6], [128, 0.7], [128, 0.7], [145, 0.8], [145, 0.8], [154, 0.5], [154, 0.5], [156, 0.8], [156, 0.8], [173, 0.61], [173, 0.61], [189, 1.02], [189, 1.02], [198, 1.33], [198, 1.33], [208, 1.37], [208, 1.37], [208, 1.49], [208, 1.49], [218, 0.81], [218, 0.81], [227, 2.06], [227, 2.06], [231, 0.61], [231, 0.61], [253, 1.4], [253, 1.4], [262, 1.64], [262, 1.64], [273, 1.15], [273, 1.15], [292, 1.82], [292, 1.82], [304, 0.96], [304, 0.96], [316, 1.18], [316, 1.18], [333, 0.62], [333, 0.62], [348, 1.08], [348, 1.08], [353, 1.13], [353, 1.13], [378, 0.89], [378, 0.89], [389, 0.68], [389, 0.68], [406, 0.76], [406, 0.76], [410, 0.71], [410, 0.71], [429, 0.47], [429, 0.47], [464, 0.54], [464, 0.54], [503, 0.57], [503, 0.57], [512, 0.41], [512, 0.41], [527, 0.36], [527, 0.36], [536, 0.41], [536, 0.41], [544, 0.3], [544, 0.3], [567, 0.62], [567, 0.62], [573, 0.68], [573, 0.68], [583, 0.55], [583, 0.55], [868, 0.76], [868, 0.76], [877, 0.66], [877, 0.66], [885, 0.61], [885, 0.61], [893, 0.68], [893, 0.68], [923, 0.43], [923, 0.43], [950, 0.97], [950, 0.97], [960, 0.44], [960, 0.44], [991, 0.67], [991, 0.67]]}, {"at": "q = (1/2, 1/2, 0)", "percent_of_zone": 50.0, "modes_as_cm-1_and_gruneisen_parameter": [[68, -1.7], [88, -3.8], [90, -0.8], [98, 1.1], [104, 1.0], [115, 0.2], [119, 0.3], [119, 1.0], [125, 2.5], [131, 0.6], [135, 0.7], [136, 0.4], [141, 1.1], [145, 0.6], [147, -0.5], [160, 1.2], [162, 1.1], [165, 0.2], [173, 1.02], [173, 0.77], [179, 1.16], [188, 1.11], [190, 2.75], [191, 2.32], [200, 1.8], [203, 0.81], [214, 1.32], [215, 1.56], [217, 2.16], [219, 1.04], [226, 1.68], [232, 0.53], [238, 1.08], [242, 1.17], [247, 1.0], [251, 1.3], [252, 0.71], [262, 0.66], [269, 1.16], [275, 1.0], [285, 1.71], [303, 1.58], [303, 1.47], [309, 0.97], [312, 1.32], [312, 1.0], [325, 0.69], [336, 0.81], [339, 0.74], [356, 1.24], [363, 0.57], [372, 0.77], [382, 0.94], [387, 0.7], [388, 0.92], [389, 0.92], [399, 0.77], [402, 1.02], [407, 0.59], [412, 0.39], [416, 0.57], [427, 0.65], [435, 0.82], [439, 0.67], [507, 0.56], [511, 0.27], [511, 0.11], [515, 0.2], [522, 0.38], [525, 0.51], [529, 0.78], [537, 0.35], [538, 0.33], [544, 0.34], [547, 0.59], [566, 0.72], [573, 0.42], [579, 0.57], [594, 0.69], [596, 0.54], [867, 0.74], [873, 0.74], [874, 0.6], [877, 0.67], [879, 0.62], [893, 0.68], [895, 0.53], [900, 0.65], [904, 0.44], [919, 0.5], [942, 0.71], [965, 0.44], [968, 0.9], [975, 0.72], [984, 0.77], [990, 0.62]]}]}, "measured": ["Measured: bulk modulus 108 GPa (X2, ceramic).", "Measured: bulk modulus 108 GPa (polycrystal, impulse excitation).", "Measured: density 4.54 g/cm³.", "Measured: density 4490 kg/m³ (I2/a setting).", "Measured: linear thermal expansion coefficient 8 10⁻⁶/K (approximate value).", "Measured: volume 13.32 Å³/atom (diffraction)."], "structure": {"cell": {"a": 14.431, "b": 6.739, "c": 10.426, "beta": 122.2}, "sites": [["Y", "8f", 0.0367, 0.2446, 0.4653], ["Y", "8f", 0.1416, 0.1234, 0.8352], ["Si", "8f", 0.1814, 0.4094, 0.3075], ["O", "8f", 0.0178, 0.0954, 0.8974], ["O", "8f", 0.0898, 0.4978, 0.1415], ["O", "8f", 0.1191, 0.2133, 0.3206], ["O", "8f", 0.2036, 0.1466, 0.6751], ["O", "8f", 0.2005, 0.4319, 0.9371]], "relaxed_in": "r²SCAN", "starting_structure": "a measured one from the Crystallography Open Database"}, "ground_state": {"method": "r²SCAN", "program": "dft", "energy_above_hull_meV_per_atom": 0, "magnetic_order": "none"}, "notes_on_the_results": {"notes": ["As a check, a set that samples the zone more coarsely (one special wavevector, in a supercell of 64 atoms) gives a mean coefficient of 5.0 × 10⁻⁶/K and a mean Grüneisen parameter of 0.67. In one direction the two sets' coefficients differ by up to 1.0 × 10⁻⁶/K. Both sets were chosen by the learned potentials PET-OMAD and PET-MAD, which give 6.6 and 6.7 × 10⁻⁶/K for the mean coefficient, on structures that the potentials relaxed and DFT didn't.", "At 100 K these wavevectors give a mean coefficient of 1.8 × 10⁻⁶/K, which may be far off and isn't counted as a result, since they stand poorly for the lowest modes.", "In the coarser set of wavevectors, the Grüneisen parameters of the groups of modes differ by up to 0.12, and their mean frequencies by up to 2%.", "Modes with a negative Grüneisen parameter cancel 18% of what the rest adds to the mean coefficient. In the coarser set that share is 21%.", "In so low a symmetry the expansion's principal directions needn't be the cell's axes. That of the lowest coefficient lies at 6° to a, 90° to b and 64° to c, and that of the highest at 84° to a, 90° to b and 26° to c. At the rate that holds at 300 K, β changes by −0.17° for each 1000 K.", "The bulk modulus rises with the volume, where a crystal's usually falls. So only the static one is counted as a result, and the coefficients, which are divided by that at 0 K, are less sure.", "In DFT the crystal has no imaginary mode at the wavevectors that were calculated for these numbers, near the volume that zero-point motion gives it. It is stable throughout the zone in the learned potentials PET-OMAD, PET-MAD and PET-OMat, on structures that the potentials relaxed and DFT didn't.", "A separate calculation of its harmonic spectrum, by frozen waves, found no imaginary mode at its own wavevectors."]}, "run_times": {"this_property": ["The learned potential PET-OMAD, relaxation, and quasi-harmonic phonons in supercells (32-atom unit cell): 5.7 min on 16 vCPUs (AMD EPYC).", "The learned potential PET-MAD, relaxation, and quasi-harmonic phonons in supercells (32-atom unit cell): 5.5 min on 16 vCPUs (Intel Xeon).", "The learned potential PET-OMat, relaxation, and quasi-harmonic phonons in supercells (32-atom unit cell): 4.4 min on 16 vCPUs (AMD EPYC).", "r²SCAN single point, 848 runs: from 6 s (32 atoms, 60 k-points) to 66 s (64 atoms, 12 k-points) on 16 vCPUs, summing to 4.7 h.", "Together these used 80 vCPU-hours."]}}